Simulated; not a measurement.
{"formula": "HoMn6Sn6", "space_group": "P6/mmm", "property": "altermagnetism and spin splitting", "method": {"name": "r²SCAN", "program": "our DFT code", "known_error": "Its classing of a given order agreed with a second analysis for all 137 antiferromagnets in our tests, so it is as sure as the calculated order and structure."}, "notes": ["The class leaves out the moments of the 4f electrons that are held in the core, and so holds only while those have no order of their own.", "The values leave out spin–orbit coupling.", "The remaining notes are on the crystal's structure and ground state.", "Ho is calculated as trivalent, with its 4f electrons held in the core, so their moment and levels are left out. Its PAW file is pslibrary's, regenerated with an added f projector that was set by agreement with VASP.", "The ground state's values with spin–orbit coupling are our DFT code's without it, plus the changes that VASP finds in r²SCAN, since our DFT code can't add it with our PAW files that hold 4f electrons in the core.", "r²SCAN can give a metal moments that are too large, or that the real one lacks, and can choose the wrong order.", "r²SCAN's large moments on Mn made several metals' volumes over 5% too large in our tests."], "caution": "The crystal's structure or ground state is in some doubt; see the notes after the results.", "values": {"is_altermagnet_without_4f_moments": false, "largest_spin_moment_within_a_sphere_without_4f_moments_μB": 3.64, "best_other_order_less_best_altermagnet_meV_per_magnetic_atom": -82}, "structure": {"cell": {"a": 5.64, "c": 9.074}, "sites": [["Ho", "1a", 0, 0, 0], ["Mn", "6i", 0.5, 0, 0.2469], ["Sn", "2c", "1/3", "2/3", 0], ["Sn", "2d", "1/3", "2/3", 0.5], ["Sn", "2e", 0, 0, 0.338]], "relaxed_in": "r²SCAN", "starting_structure": "a calculated one from the Materials Project"}, "ground_state": {"method": "r²SCAN", "program": "our DFT code", "energy_above_hull_meV_per_atom": 2, "magnetic_order_without_4f_moments": "antiferromagnetic", "kind_of_order_is_decided_in_this_method": false}, "notes_on_the_results": {"notes": ["In the calculated order, spins are opposed in 1/3 of the Mn–Mn pairs at 2.82 Å. The real crystal's pattern can be another.", "It isn't an altermagnet, since a translation takes one spin's atoms to the other's, which makes the two spins' bands the same at every k-point. Of the orders that were searched, the best altermagnet lies 82 meV per Mn higher. That compares the best order of each sort on the structure and k-points of the search's rougher runs, and so leaves out what each gains by relaxing.", "The remaining notes are on the crystal's structure and ground state.", "The magnetic order is undecided, since the lowest states are too close to rank with confidence.", "In its magnetic order, a distortion strains the crystal by up to 0.5% and shifts atoms by up to 0.03 Å, which is averaged out in the structure that is given."]}}